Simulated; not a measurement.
{"formula": "MgCd7Te8", "space_group": "F-43m", "property": "Seebeck coefficient against doping and temperature", "of": {"carriers": "holes"}, "method": {"name": "Boltzmann equation at a constant relaxation time, on HSE06's bands with spin–orbit coupling, as our own script fitted them to its levels and r²SCAN's", "program": "The DFT code and BoltzTraP2 26.3.1"}, "notes": ["BoltzTraP2 interpolated the bands from 49 k-points that symmetry leaves distinct, and misses further points near the edges by about 1 meV.", "Each mass is that of one parabolic band with as many holes and the same conductivity or Seebeck coefficient.", "While one sign of carrier conducts, the coefficient depends on how the relaxation time changes with energy, and not on its length. The second set of values has scattering in proportion to the density of states, which in doped crystals missed measurements by more, nearly always falling short, and sometimes had the wrong sign.", "The highest power factor is sought among the dopings of 10¹⁷ to 10²¹ per cm³ that give the coefficient the carriers' own sign, and leave the Fermi level within 0.5 eV of the gap.", "Doping only moves the Fermi level in the static crystal's bands, which is crude at 10²¹ per cm³. Phonon drag and polarons are left out, and whether the crystal can be so doped or so heated isn't calculated.", "The remaining notes are on the crystal's structure and ground state.", "The gap in r²SCAN+rVV10 is typically 20 to 30% too narrow, by our tests.", "With spin–orbit coupling a gap in r²SCAN+rVV10 is usually too narrow, so it needn't be nearer the real one than the gap without."], "caution": "Some of these results are doubtful; see the notes after them.", "values": {"net_doping_per_cm3": [1e+18, 1e+19, 1e+20, 1e+21], "seebeck_coefficient_microvolt_per_K": {"300 K": [473, 279, 111, 29], "600 K": [567, 370, 185, 57], "900 K": [624, 426, 235, 83]}, "seebeck_coefficient_with_scattering_by_density_of_states_microvolt_per_K": {"300 K": [420, 228, 73, 7], "600 K": [511, 314, 133, 21], "900 K": [563, 366, 177, 37]}, "conductivity_over_relaxation_time_1e18_per_ohm_m_s": {"300 K": [0.051, 0.5, 4.8, 38], "600 K": [0.047, 0.47, 4.6, 36], "900 K": [0.044, 0.44, 4.3, 34]}, "undoped_seebeck_coefficient_microvolt_per_K": {"900 K": -533}, "undoped_seebeck_coefficient_with_scattering_by_density_of_states_microvolt_per_K": {"900 K": -820}, "undoped_conductivity_over_relaxation_time_1e18_per_ohm_m_s": {"900 K": 0.00046}, "undoped_carriers_of_each_sign_per_cm3": {"900 K": 1900000000000000.0}, "fermi_level_below_the_valence_band_top_eV": {"300 K": [-0.08, -0.01, 0.08, 0.35], "600 K": [-0.21, -0.09, 0.05, 0.34], "900 K": [-0.37, -0.19, 0.01, 0.32]}, "conductivity_mass_in_electron_masses": {"300 K": [0.56, 0.56, 0.59, 0.75], "600 K": [0.6, 0.6, 0.62, 0.78], "900 K": [0.64, 0.64, 0.66, 0.82]}, "seebeck_mass_in_electron_masses": {"300 K": [0.86, 0.86, 0.88, 0.98], "600 K": [0.89, 0.89, 0.91, 0.96], "900 K": [0.92, 0.92, 0.93, 0.97]}, "highest_power_factor_over_relaxation_time_1e10_W_per_m_K2_s": {"300 K": 6.0, "600 K": 17, "900 K": 29}, "doping_at_that_power_factor_per_cm3": {"300 K": 7e+19, "600 K": 2e+20, "900 K": 4e+20}, "seebeck_coefficient_at_that_power_factor_microvolt_per_K": {"300 K": 129, "600 K": 130, "900 K": 143}, "gap_of_these_bands_eV": 1.48}, "structure": {"cell": {"a": 13.013}, "sites": [["Mg", "4a", 0, 0, 0], ["Cd", "4b", 0.5, 0.5, 0.5], ["Cd", "24g", 0.0007, 0.25, 0.25], ["Te", "16e", 0.1236, 0.1236, 0.1236], ["Te", "16e", 0.625, 0.625, 0.625]], "relaxed_in": "r²SCAN+rVV10", "starting_structure": "an ordered model of a disordered alloy, made by putting other elements into a structure from the Materials Project or the Crystallography Open Database and relaxing it with the learned potential PET-OMat"}, "ground_state": {"method": "r²SCAN+rVV10", "program": "dft", "energy_above_hull_meV_per_atom": 1, "magnetic_order": "none"}, "notes_on_the_results": {"notes": ["The bands are r²SCAN's, corrected by a fit to HSE06's own levels at 33 k-points. Near the edges the fit misses a point that is left out of it by about 1 meV, on average.", "The bands have a gap of 1.48 eV, against a gap of 1.16 eV in r²SCAN with spin–orbit coupling.", "Within 0.3 eV of their top, the valence bands have maxima at Γ (one valley, shared by 2 bands).", "The undoped values hang on the gap, and the coefficient above all on the assumption that electrons and holes have the same relaxation time. At 900 K they hold only for a perfect crystal, since a real one's defects can outnumber so few carriers. At 900 K the coefficient can be tens of μV/K off, since the sums count no state over 18 kT from the Fermi level. At 300 and 600 K the gap is too wide for the sums to give them.", "The remaining notes are on the crystal's structure and ground state.", "The ground state's band edges weren't searched for again with spin–orbit coupling, so its gap with that may be too wide."], "on_the_method": {"known_error": "In our only tests with gaps over 1 eV in r²SCAN, on three oxides and TiCoSb, whose gaps reach 2.2 eV, it fell short of all 14 measured coefficients, typically by a third."}}, "run_times": {"this_property": ["r²SCAN single point, 2 runs (16 atoms): 9 s (16 k-points) and 15 s (4×4×4 k-mesh) on 4 vCPUs (AMD EPYC).", "r²SCAN single point with band energies, 2 runs (16 atoms, 16 k-points): 10 s (bands at 2 k-points) and 31 s (bands at 22 k-points) on 4 vCPUs (Intel Xeon 6975P-C).", "r²SCAN+SOC single point with band energies, 5 runs (16 atoms, 16 k-points): from 17 s (bands at 3 k-points) to 68 s (bands at 33 k-points) on 16 vCPUs (AMD EPYC), summing to 3.0 min.", "Gaussian-process model of a hybrid's correction to the bands, 3 runs: 1 s each on 4 vCPUs (AMD EPYC), summing to 3 s.", "HSE06+SOC single point with band energies, 5 runs (16 atoms, 2×2×2 k-mesh, bands at 6 k-points, light settings): 2.6 to 4.0 min each on 32 vCPUs (AMD EPYC), summing to 16 min.", "BoltzTraP2, band interpolation and Boltzmann transport (16 atoms, 22 bands, 49 irreducible k-points): 3 s on 4 vCPUs (AMD EPYC).", "BoltzTraP2, band interpolation and search for valleys (16 atoms, 22 bands, 49 irreducible k-points): 2 s on 4 vCPUs (AMD EPYC).", "Together these used 9.6 vCPU-hours."]}}